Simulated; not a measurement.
{"formula": "Ca6MoO8", "space_group": "I4/mmm", "property": "lattice thermal conductivity", "of": {"temperature_K": 600}, "method": {"name": "the phonons' Boltzmann equation with three-phonon, four-phonon and isotope scattering but none by spins, and wave-like tunnelling between branches, on forces from r²SCAN+U", "program": "The DFT code, phono3py 4.13 and FourPhonon 1.3, with our own scripts for the force constants", "known_error": "Our test against measurement left out runs that failed such a check."}, "notes": ["The crystal is taken as perfectly ordered, and any mixing of its elements on one kind of site, as in a solid solution, would usually lower the conductivity, and greatly if their masses differ widely.", "The forces are those of the antiferromagnetic state that was calculated, at 0 K. Heat that the spins carry is left out, and so is their scattering of phonons. That scattering would lower the lattice's part, above all where the spins are disordered. In our test at 300 K, MnF₂, MnO and MnTe, and NiO and Fe₂O₃ with a U, came out at 0.7 to 1.4 times their measured conductivities, but Cr₂O₃ at 3.4 times.", "An element's sites are numbered in the order in which the structure lists them.", "Wavevectors q are in the reciprocal axes of the conventional cell.", "The remaining notes are on the crystal's structure and ground state.", "The gap in r²SCAN+U may be too narrow, but a U on Mo or W can also open a gap in a crystal that is really a metal.", "r²SCAN+U can choose the wrong magnetic order, or give one to a crystal that really has none.", "With a U, an order of the d orbitals can distort a crystal far more than it really does."], "caution": "Some of these results are doubtful; see the notes after them.", "structure": {"cell": {"a": 6.682, "c": 9.524}, "sites": [["Ca", "4c", 0, 0.5, 0], ["Ca", "8f", 0.25, 0.25, 0.25], ["Mo", "2a", 0, 0, 0], ["O", "4d", 0, 0.5, 0.25], ["O", "4e", 0, 0, 0.225], ["O", "8h", 0.2166, 0.2166, 0]], "relaxed_in": "r²SCAN+U (U = 2.7 eV on Mo)", "starting_structure": "a calculated one from the Alexandria database"}, "values": {"conductivity_W_per_m_K": null}, "ground_state": {"method": "r²SCAN+U", "program": "dft", "energy_above_hull_meV_per_atom": 9, "magnetic_order": "antiferromagnetic"}, "notes_on_the_results": {"notes": ["The conductivity isn't settled, since the fitted force constants miss the harmonic forces by 6.1%, where the limit is 5%. That is a failure of the fit, which in a magnet or a metal can come of the electrons changing their state as the atoms move.", "The fitted force constants miss the cubic forces by 37.4%, where the limit is 25%. That is a failure of the fit, which in a magnet or a metal can come of the electrons changing their state as the atoms move. The solution itself came to 3.31 W/(m K), as a mean over directions. That and the figures below may be far off, and count as no values. The force constants were fitted to the forces in 36 randomly displaced supercells, with Born charges found by perturbation theory with PBEsol+U, on the crystal as relaxed in that, with a U of 4.38 eV on Mo.", "By direction, the solution came to 3.47 W/(m K) in the plane of a and b, and 2.99 along c.", "The heat capacity is 2.77 MJ/(m³ K). In displacements as large as classical thermal motion's, the cubic forces are 27% of the harmonic ones. The strongest bonds set that figure, which says little of a loosely held atom. Over all the modes, most of which carry little heat, the phonons' widths are on average 5.0% of their frequencies. Four-phonon collisions make 7% of the scattering of those that carry the heat.", "Half of the heat is carried by phonons below 76 cm⁻¹, and nine tenths below 249, in a spectrum that reaches 604. Half is carried by free paths of over 14 nm, in modes that hold 0.66% of the heat capacity. Half is carried by phonons that are faster than 4.1 km/s, and half by those that live longer than 3.3 ps. These medians follow whichever modes still carry the heat, so more scattering can raise them.", "By frequency, in steps of 50 cm⁻¹ from zero, the shares of the heat are 23, 39, 18, 5, 5, 3, 2 and 2%, with 3% above 400. By branch, counted from the lowest at each wavevector, the first 6 carry 28, 32, 18, 1, 1 and 2%, and the other 39 together 18%.", "These are the 8 modes with the largest shares of the heat on this mesh of 490 wavevectors, each with its number of equivalent wavevectors, its frequency, speed and lifetime, and their joint share: branch 1 at q = (1/7, 0, 0), ×4, 30 cm⁻¹, 4.2 km/s, 28 ps, 5.5%; branch 3 at q = (1/7, 0, 0), ×4, 55 cm⁻¹, 7.5 km/s, 8.4 ps, 5.2%; branch 2 at q = (1/7, 1/7, 1/5), ×8, 55 cm⁻¹, 4.4 km/s, 15 ps, 4.8%; branch 2 at q = (1/7, 1/7, 0), ×4, 47 cm⁻¹, 4.4 km/s, 22 ps, 4.0%; branch 3 at q = (1/7, 0, 1/5), ×8, 72 cm⁻¹, 7.1 km/s, 3.7 ps, 3.5%; branch 1 at q = (0, 0, 1/5), ×2, 29 cm⁻¹, 4.1 km/s, 38 ps, 3.4%; branch 2 at q = (0, 0, 1/5), ×2, 29 cm⁻¹, 4.1 km/s, 38 ps, 3.4%; branch 1 at q = (2/7, 1/7, 0), ×8, 66 cm⁻¹, 4.0 km/s, 9.6 ps, 2.2%. The modes nearest Γ also stand for the longer waves that the mesh misses, so their shares, and those of the lowest frequencies, depend on the mesh.", "It would be 6% higher without four-phonon scattering, the same with one isotope of each element, and the same by relaxation times. Tunnelling between modes gives 19% of it, or 0.64 W/(m K), which is left out of the shares of the heat above. Our own correction for the longest sound waves, which phono3py's mesh samples poorly, gives 12% of the conductivity. In grains of 100 nm, whose walls scatter every phonon, it is 2.68 W/(m K), or 81% as much. Of the heat in those grains, tunnelling aside, half is carried below 92 cm⁻¹ and nine tenths below 276, and the lowest three branches carry 71%. With the bulk crystal's tunnelling, the conductivity within such a grain is 2.83 W/(m K) along a, 2.83 along b and 2.38 along c. Tunnelling isn't calculated again for the mean values without four-phonon scattering, with one isotope of each element and in grains, but is held at 0.64 W/(m K).", "By the fitted force constants, the lowest optical mode at Γ is 127 cm⁻¹, with 96% of its kinetic energy on Ca (54% on Ca1 and 42% on Ca2); and the lowest mode of the waves that double the cell, at q = (1/2, 0, 1/2), is 100 cm⁻¹, with 52% of its kinetic energy on Ca (30% on Ca2 and 23% on Ca1), 27% on Mo and 20% on O (11% on O3).", "At 600 K its phonons are strongly damped. Heat then also shifts their frequencies, which is left out, and can change the value by a third or more.", "A separate calculation of its harmonic spectrum, by frozen waves, found no imaginary mode at its own wavevectors.", "The remaining notes are on the crystal's structure and ground state.", "The crystal's structure is within 0.1 Å of space group Fm-3m.", "The crystal's relaxation began in space group Fm-3m with 15 atoms in the primitive cell, and didn't keep that symmetry."]}, "run_times": {"this_property": ["Drawing of randomly displaced supercells: 2 s on 4 vCPUs (AMD EPYC).", "r²SCAN+U single point, 40 runs (spin-polarised): from 73 s (90 atoms, 2×2×2 k-mesh) to 17 min (150 atoms, 2×2×2 k-mesh) on 16 vCPUs (AMD EPYC), summing to 3.9 h.", "PBEsol+U single point, 2 runs (30 atoms, 36 k-points, spin-polarised): 22 to 23 s each on 4 vCPUs (AMD EPYC).", "PBEsol+U single point (30 atoms, 96 k-points, spin-polarised): 16 s on 16 vCPUs (AMD EPYC).", "PBEsol+U search for the lowest filling of the orbitals (30 atoms, 8 k-points, spin-polarised, light settings): 74 s on 4 vCPUs (AMD EPYC).", "PBEsol+U relaxation (30 atoms, 36 k-points, spin-polarised, 7 steps): 17 s on 16 vCPUs (AMD EPYC).", "PBEsol+U single point with band energies, 3 runs (30 atoms, 96 k-points, spin-polarised): from 14 s (bands at 13 k-points) to 33 s (bands at 42 k-points) on 16 vCPUs (AMD EPYC), summing to 68 s.", "PBEsol+U DFPT permittivity and Born charges with their ground state (30 atoms, 36 k-points, 144-point k-mesh for the field's response in a reduced basis, spin-polarised): 4.4 min on 16 vCPUs (AMD EPYC).", "phono3py and FourPhonon, phonon Boltzmann transport with three-phonon scattering and randomly sampled four-phonon processes, after a fit of force constants to given forces (15 atoms, 490 three-phonon q-points): 3.1 min on 16 vCPUs (AMD EPYC).", "Together these used 65 vCPU-hours."]}}